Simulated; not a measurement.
{"formula": "CoInCrS3", "space_group": "P2_1/m", "property": "magnetic ground state among collinear orders", "method": {"name": "r²SCAN", "program": "dft", "known_error": "On metals of V to Ni other than oxides and halides in our tests, it told rightly whether a magnet has a net moment or is an antiferromagnet in 82 of 96, made strong magnets' net moments 14% too large on average, and gave moments to 13 of 22 that have no magnetic order. Its competing phases and elements may have used any of our builds. Put on one zero, their energies agreed within 0.13 meV per atom in nine of ten, but about one magnetic run in fifty ended in another state."}, "notes": ["The moments are spins alone, and a site's is that within a sphere whose radius is about 0.4 of its atom's shortest bond.", "A label such as S1 counts that element's sites, in the structure's order.", "Plain r²SCAN's moments in the antiferromagnetic metals that we tested were about right where the measured ones are large, but 1 to 2 μB too high where those are about 2 μB or less. Plain r²SCAN also gives moments, small or large, to many metals that have no magnetic order.", "Without a U, r²SCAN can turn an insulating sulfide or selenide with moments into a metal, as r²SCAN did GaV₄S₈ in our tests, though most such metals had no gap in HSE06 either.", "r²SCAN puts the magnetic metals Cr, Fe and Co too low in energy beside many of their compounds, so this crystal's energy above the hull may be too high."], "caution": "Some of these results are doubtful; see the notes after them.", "values": {"magnetic_order": "antiferromagnetic", "kind_of_order_is_decided_in_this_method": true, "net_moment_μB_per_formula_unit": 0.0, "site_moments_μB": {"Co": [2.06, -2.06], "Cr": [2.63, -2.63], "S1": [0.19, -0.19], "S2": [0.11, -0.11], "S3": [0.12, -0.12]}, "list_of_orders": [{"order": "the ground state's order (spins opposed in none of the Co–Co pairs at 2.54 Å, all of the Co–Cr pairs at 2.88 Å, none of the Cr–Cr pairs at 3.63 Å and all at 6.89 Å)", "energy_meV_per_magnetic_atom": -184}, {"order": "Co opposed to Cr (spins opposed in none of the Co–Co pairs at 2.54 Å, all of the Co–Cr pairs at 2.88 Å, none of the Cr–Cr pairs at 3.63 Å and none at 6.89 Å)", "energy_meV_per_magnetic_atom": -179}, {"order": "spins opposed in none of the Co–Co pairs at 2.54 Å, all of the Co–Cr pairs at 2.88 Å, all of the Cr–Cr pairs at 3.63 Å and none at 6.89 Å", "energy_meV_per_magnetic_atom": -168}, {"order": "spins opposed in all of the Co–Co pairs at 2.54 Å, all of the Co–Cr pairs at 2.88 Å, all of the Cr–Cr pairs at 3.63 Å and all at 6.89 Å", "energy_meV_per_magnetic_atom": -93}, {"order": "parallel spins", "energy_meV_per_magnetic_atom": 0}]}, "structure": {"cell": {"a": 7.64, "b": 3.528, "c": 9.478, "beta": 111.65}, "sites": [["Co", "2e", 0.0284, 0.25, 0.1025], ["In", "2e", 0.4868, 0.25, 0.7761], ["Cr", "2e", 0.9687, 0.25, 0.6564], ["S", "2e", 0.1673, 0.25, 0.9261], ["S", "2e", 0.2443, 0.25, 0.3342], ["S", "2e", 0.8369, 0.25, 0.3851]], "relaxed_in": "r²SCAN", "starting_structure": "a calculated one from the Alexandria database"}, "ground_state": {"method": "r²SCAN", "program": "dft", "energy_above_hull_meV_per_atom": 153}, "notes_on_the_results": {"notes": ["By their coarse meshes of k-points, the list's energies can be several meV off.", "Spins are parallel out to 2.54 Å, and opposed in all of the Co–Cr pairs at 2.88 Å and in none of the Co–Co pairs at 3.53 Å. The spins form (102) layers 1.7 Å apart, two up and two down.", "This is the lowest state found from 40 collinear starts. The list's distances and energies, per Co or Cr atom, are from rougher runs with fewer k-points, on one structure close to the final one. With the two compared states relaxed and with the full k-points, this state lies 112 meV per Co or Cr atom below parallel spins. The list leaves out further states, from −57 up."]}}